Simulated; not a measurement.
{"formula": "NdGdCu2O2S2", "space_group": "P4mm", "property": "magnetic ground state among collinear orders", "method": {"name": "r²SCAN", "program": "our DFT code", "known_error": "On compounds whose moments are Gd's in our tests, it told rightly whether a magnet has a net moment or is an antiferromagnet in 74 of 88, and gave a net moment to 14 of the 68 antiferromagnets. Its competing phases and elements may have used any of our builds. Put on one zero, their energies agreed within 0.13 meV per atom in nine of ten, but about one magnetic run in fifty ended in another state."}, "notes": ["The moments are spins alone, and a site's is that within a sphere whose radius is about 0.4 of its atom's shortest bond.", "Nd is calculated as trivalent, with its 4f electrons held in the core, so their moment and levels are left out. Its PAW file is pslibrary's, regenerated with an added f projector that was set by agreement with VASP.", "The gap in r²SCAN is usually too narrow, but the 4f levels that are left out, above all Pr's and Tb's, can really lie inside a wide gap, and make the real one narrower still."], "caution": "Some of these results are doubtful; see the notes after them.", "values": {"magnetic_order_without_the_4f_moments_of_Nd": "antiferromagnetic", "kind_of_order_is_decided_in_this_method": true, "net_moment_without_the_4f_moments_of_Nd_μB_per_formula_unit": 0.0, "site_moments_without_the_4f_moments_of_Nd_μB": {"Gd": [6.84, -6.84]}, "list_of_orders": [{"order": "the ground state's order (spins opposed in all of the Gd–Gd pairs at 3.89 Å and none at 8.42 Å)", "energy_meV_per_magnetic_atom": -1.9}, {"order": "spins opposed in all of the Gd–Gd pairs at 3.89 Å and all at 8.42 Å", "energy_meV_per_magnetic_atom": -1.9}, {"order": "spins opposed in half of the Gd–Gd pairs at 3.89 Å and all at 8.42 Å", "energy_meV_per_magnetic_atom": -1.0}, {"order": "spins opposed in half of the Gd–Gd pairs at 3.89 Å and none at 8.42 Å", "energy_meV_per_magnetic_atom": -0.9}, {"order": "parallel spins", "energy_meV_per_magnetic_atom": 0}]}, "structure": {"cell": {"a": 3.886, "c": 8.416}, "sites": [["Nd", "1a", 0, 0, 0], ["Gd", "1b", 0.5, 0.5, 0.2866], ["Cu", "2c", 0.5, 0, 0.6418], ["O", "2c", 0.5, 0, 0.1505], ["S", "1a", 0, 0, 0.4781], ["S", "1b", 0.5, 0.5, 0.8123]], "relaxed_in": "r²SCAN", "starting_structure": "a calculated one from the Open Quantum Materials Database"}, "ground_state": {"method": "r²SCAN", "program": "our DFT code", "energy_above_hull_meV_per_atom": 14}, "notes_on_the_results": {"notes": ["By their coarse meshes of k-points, the list's energies can be several meV off.", "Spins are opposed in all of the Gd–Gd pairs at 3.89 Å and in none at 5.50 Å. The spins form alternating (110) layers, 2.7 Å apart.", "This is the lowest state found from six collinear starts. The list's distances and energies, per Gd, are from rougher runs with fewer k-points, on the structure relaxed from parallel spins. With the full k-points, and relaxed only where that promised a gain, this state lies 1.9 meV per Gd below parallel spins. Relaxing this order promised next to no gain, so its structure is the one to which the parallel start relaxed. The list leaves out further states, from 0.0 up."]}}